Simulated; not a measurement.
{"formula": "Cu3AsSeS3", "space_group": "Cm", "property": "quasiparticle band gap", "method": {"name": "G₀W₀ from HSE06 with the DFT code's correction for the incomplete basis, without phonons or spin–orbit coupling", "program": "The DFT code, with the basis correction from", "known_error": "In our tests on 40 compounds of Cu, G₀W₀ from HSE06 with the basis correction and the self-energy's diagonal alone missed 27 measured band gaps by 0.2 eV on average (by 5% in the median) and by 0.9 at worst, and was too wide in 20 and too narrow in 7. It lay from 0.15 eV above to 0.96 eV above the 13 measured optical gaps, which excitons can lower, and differed from them by 14% in the median. Spin–orbit coupling was included in 1 of those tests."}, "notes": ["Coordinates of k are in the reciprocal axes of the conventional cell.", "The remaining notes are on the crystal's structure and ground state.", "r²SCAN puts Cu's and Ag's filled d levels too high, so such a compound's gap is typically 0.6 to 1.1 eV too narrow, and can close."], "structure": {"cell": {"a": 7.575, "b": 7.509, "c": 6.509, "beta": 125.25}, "sites": [["Cu", "2a", 0, 0, 0], ["Cu", "4b", 0.0046, 0.2646, 0.5262], ["As", "2a", 0.4894, 0, 0.0105], ["Se", "2a", 0.8767, 0, 0.2711], ["S", "2a", 0.3696, 0, 0.26], ["S", "4b", 0.3698, 0.2468, 0.7586]], "relaxed_in": "r²SCAN", "starting_structure": "a calculated one from the Open Quantum Materials Database"}, "values": {"band_gap_eV": 0.62, "gap_type": "indirect", "valence_top_at": "Γ", "conduction_bottom_at": "zone-boundary point k = (1, 0, −0.5)", "least_direct_gap_eV": 0.74, "least_direct_gap_at": "Γ", "numerical_error_eV": 0.26, "quasiparticle_weight_at_valence_top": 0.72, "quasiparticle_weight_at_conduction_bottom": 0.73, "gap_between_the_same_states_in_HSE06_eV": 0.4, "gap_between_the_same_states_with_bare_exchange_eV": null}, "ground_state": {"method": "r²SCAN", "program": "dft", "energy_above_hull_meV_per_atom": 33, "band_gap_eV": 0.0, "magnetic_order": "none"}, "notes_on_the_results": {"notes": ["On 75 k-points, with the screening and the empty bands cut off at 100 eV, G₀W₀'s gap is an unconverged 0.32 eV between the final edge states. Extrapolating the mesh, from 32 and 75 points, changes that by +0.07 eV. The DFT code's own correction for the incomplete basis, taken from two further runs on that finer mesh, one without it and one with it and with the program's own choice of bands and screening cutoff, changes it by +0.23 eV. An edge lies between the mesh's points, where the correction is interpolated. The numerical error is about ±0.26 eV, mostly from the basis. The basis's share of that error isn't measured for this crystal, but is taken as 40% of the correction, and at least 0.25 eV.", "An edge lies at a k-point that only the coarser mesh has, so the gap with bare exchange isn't given.", "The compact d levels of Cu converge very slowly with the basis in GW, so where they form a band edge, the gap rests on the DFT code's correction for that basis, and may be off by a few tenths of an eV.", "As is usual, this G₀W₀ takes only the self-energy's diagonal, and linearises the quasiparticle equation. The weights Z are from the runs without the basis correction.", "The DFT code gives the quasiparticle levels and their correction for the basis, and our own scripts extrapolate them in k-points and interpolate them onto a denser mesh of k-points."]}, "run_times": {"this_property": ["G₀W₀@HSE06 quasiparticle energies with their ground state, 2 runs (8 atoms, 396 bands, 100 eV screening cutoff): 31 s (32 k-points) and 81 s (75 k-points) on 16 vCPUs (AMD EPYC).", "r²SCAN single point with band energies (8 atoms, 288 k-points, bands at 31 k-points): 20 s on 4 vCPUs (AMD EPYC).", "G₀W₀@HSE06 quasiparticle energies without the basis correction, with their ground state (8 atoms, 75 k-points, 396 bands, 100 eV screening cutoff): 3.3 min on 4 vCPUs (Intel Xeon).", "G₀W₀@HSE06 quasiparticle energies with the basis correction, with their ground state (8 atoms, 75 k-points, 263 bands, 100 eV screening cutoff): 3.2 min on 4 vCPUs (Intel Xeon).", "Together these used 57 vCPU-minutes."]}}